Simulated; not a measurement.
{"formula": "Sr2In2Ga", "space_group": "C2/m", "property": "optical response and colour of a metal", "method": {"name": "r²SCAN", "program": "dft", "known_error": "In our tests on 21 metals, its reflectance near 633 nm missed the measured one by 4 percentage points in the median, but by 19 to 28 in copper, TiN and AuAl₂, and in an earlier test by 38 in VN."}, "notes": ["The spectrum is that of independent particles, without local fields or spin–orbit coupling. The free electrons' damping isn't calculated, but taken as 0.1 eV. The transitions between bands are smeared by 0.1 eV, and their lifetimes, which would smooth peaks and dips, are left out.", "A reflectance is a flat surface's at normal incidence, and the colour is that of its mirror reflection in daylight. They and ε are means over polarisations. The film is free-standing and has that mean ε, and the sunlight is AM1.5G. The sphere is far smaller than the wavelength, and a value for a range is a mean over photon energy.", "The lowest plasmon is taken as the first energy at which ε₁ rises through zero with an ε₂ under 2, or under 5 if that zero is sharp. The strongest peak of energy loss can lie far higher. Over 8 eV ε₁ often grazes zero, so the plasmon can be many eV wide, and another zero could have counted. Its energy hasn't been tested against measurement."], "values": {"unscreened_plasma_energy_of_free_electrons_eV": 2.75, "least_unscreened_plasma_energy_over_polarisations_eV": 1.79, "polarisation_of_plasmon_and_onset": "in the direction in which the crystal conducts best", "lowest_plasmon_eV": 10.79, "interband_onset_eV": null, "reflectance_percent": {"450 nm": 57, "550 nm": 57, "633 nm": 55, "650 nm": 55}, "permittivity_at_633_nm": {"ε1": 2.3, "ε2": 25}, "interband_ε2": {"0.5 eV": 22, "0.75 eV": 21, "1 eV": 19, "1.25 eV": 21, "1.5 eV": 26, "2 eV": 25, "3 eV": 12, "5 eV": 4.3}, "colour_CIELAB": {"L*": 80, "a*": -1, "b*": 0, "C*": 1}, "sunlight_absorbed_by_an_opaque_piece_percent": 45, "daylight_through_a_10_nm_film_percent": 20, "width_of_hyperbolic_range_eV": 0.05, "absorption_of_a_small_sphere_in_water_um2_per_um3": {"400 to 700 nm": 15, "700 to 1350 nm": 4.6}, "mean_interband_ε2_from_800_to_2500_nm": 21}, "structure": {"cell": {"a": 11.916, "b": 4.756, "c": 12.03, "beta": 117.22}, "sites": [["Sr", "4i", 0.0056, 0, 0.3336], ["Sr", "4i", 0.1893, 0, 0.1135], ["In", "4i", 0.3452, 0, 0.4474], ["In", "4i", 0.4798, 0, 0.1159], ["Ga", "4i", 0.2882, 0, 0.661]], "relaxed_in": "r²SCAN", "starting_structure": "a calculated one from the Alexandria database"}, "ground_state": {"method": "r²SCAN", "program": "dft", "energy_above_hull_meV_per_atom": 30, "magnetic_order": "none"}, "notes_on_the_results": {"notes": ["The free electrons' plasma energy is 2.75 eV (3.7 along b, 2.4 at 57° from c and 1.8 at 30° from a). The plasmon is given for light polarised in the direction in which the crystal conducts best. That polarisation's ε₁ first rises through zero at 0.91 eV, but with an ε₂ of 20 that is too damped to count as a plasmon. The lowest zero that is sharp, or has little loss, is the plasmon at 10.79 eV.", "Up to 8 eV, the mean ε₂ of the transitions between bands has a local peak of 26 at 1.5 eV. For light polarised in the direction in which the crystal conducts best, the ε₂ of the transitions between bands is already over 1 at 0.3 eV, the lowest energy that is looked at, so no onset is given. A clear window, in which it stays under 1 just above the plasmon, is looked for only where the plasmon lies under 5 eV.", "At 633 nm, by axis, ε is −1.3 + 24i at 49° from c, 4.0 + 30i at 22° from a and 4.3 + 20i along b. Depending on the polarisation, the reflectance runs from 50 to 59%, a contrast of 8 points by the unrounded values.", "The absorption of a small sphere of it in water has no strong, clear peak between 0.5 and 5 eV, but rises to 119 μm² per μm³ by 5 eV. The sphere's plasmon needs ε₁ near −3.5 and a small ε₂.", "From 0.55 eV to 0.60 eV the crystal is hyperbolic: ε₁ is negative for one polarisation and positive for another, and in both larger in size than ε₂. The loss matters least at 0.57 eV, where ε is −25 + 22i along b and 16 + 15i at 31° from c. Its lower end is set by the positive ε₁, and just beyond it ε is 14 + 15i at 31° from a. Its upper end is set by the negative ε₁, and just beyond it ε is −19 + 20i along b."]}, "run_times": {"this_property": ["r²SCAN single point with independent-particle optics (10 atoms, 240 k-points, 162 bands, k·p interpolation between the k-points): 59 s on 16 vCPUs (AMD EPYC)."]}}